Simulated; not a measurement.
{"formula": "MgGaAlTeSe3", "space_group": "P1", "property": "infrared spectrum", "method": {"name": "r²SCAN+rVV10, from the harmonic vibrations at Γ and the Born charges, with the response to a field in r²SCAN", "program": "dft", "known_error": "In our tests of r²SCAN on 200 measured infrared and Raman lines of 41 crystals, half of the frequencies were within 1.6% and nine in ten within 7%, soft ones worst, but no intensity was compared with a measurement."}, "notes": ["By symmetry, the optical modes are 18A, seen in both Raman and infrared spectra.", "Only a few kinds of bond are examined in naming a mode's motion, so it may also stretch others.", "The lines are at their harmonic, transverse frequencies. Stability away from Γ wasn't calculated. Intensities are areas, averaged over directions and for a mole of the formula as it's written. A relative one has the largest as 100. Only the main shares of the kinetic energy are given.", "The values leave out spin–orbit coupling.", "The remaining notes are on the crystal's structure and ground state.", "The gap in r²SCAN+rVV10 is typically 20 to 30% too narrow, by our tests."], "caution": "Some of these results are doubtful; see the notes after them.", "structure": {"cell": {"a": 5.798, "b": 5.914, "c": 6.777, "alpha": 114.26, "beta": 114.51, "gamma": 91.06}, "sites": [["Mg", "1a", 0, 0, 0], ["Ga", "1a", 0.5276, 0.4895, 0.0132], ["Al", "1a", 0.7862, 0.2624, 0.5235], ["Te", "1a", 0.4071, 0.8624, 0.2974], ["Se", "1a", 0.1528, 0.1306, 0.7461], ["Se", "1a", 0.6255, 0.5963, 0.7429], ["Se", "1a", 0.9007, 0.3941, 0.2786]], "relaxed_in": "r²SCAN+rVV10", "starting_structure": "a calculated one from the Open Quantum Materials Database"}, "values": {"infrared_active_lines": 18, "strongest_line_cm-1": 280, "its_intensity_km_per_mol": 322, "total_intensity_km_per_mol": 1961, "highest_polar_longitudinal_frequency_cm-1": 381, "lines": [{"frequency_cm-1": 71, "symmetry": "A", "relative_intensity": 1, "raman_active": true, "kinetic_energy": "Se 43%, Te 38%"}, {"frequency_cm-1": 81, "symmetry": "A", "relative_intensity": 3, "raman_active": true, "kinetic_energy": "Se 70%, Te 16%"}, {"frequency_cm-1": 95, "symmetry": "A", "relative_intensity": 1, "raman_active": true, "kinetic_energy": "Se 39%, Ga 26%, Te 20%"}, {"frequency_cm-1": 104, "symmetry": "A", "relative_intensity": 2, "raman_active": true, "kinetic_energy": "Te 40%, Se 32%, Ga 18%"}, {"frequency_cm-1": 112, "symmetry": "A", "relative_intensity": 1, "raman_active": true, "kinetic_energy": "Se 63%, Ga 18%"}, {"frequency_cm-1": 121, "symmetry": "A", "relative_intensity": 1, "raman_active": true, "kinetic_energy": "Se 65%, Te 26%"}, {"frequency_cm-1": 131, "symmetry": "A", "relative_intensity": 3, "raman_active": true, "kinetic_energy": "Se 90%"}, {"frequency_cm-1": 166, "symmetry": "A", "relative_intensity": 0, "raman_active": true, "kinetic_energy": "Se 74%, Te 21%"}, {"frequency_cm-1": 190, "symmetry": "A", "relative_intensity": 2, "raman_active": true, "kinetic_energy": "Se 67%, Te 24%"}, {"frequency_cm-1": 223, "symmetry": "A", "relative_intensity": 40, "raman_active": true, "kinetic_energy": "Ga 54%, Se 35%", "motion": "stretches Ga–Se"}, {"frequency_cm-1": 230, "symmetry": "A", "relative_intensity": 31, "raman_active": true, "kinetic_energy": "Ga 52%, Se 45%", "motion": "stretches Ga–Se"}, {"frequency_cm-1": 242, "symmetry": "A", "relative_intensity": 36, "raman_active": true, "kinetic_energy": "Ga 47%, Se 45%", "motion": "stretches Ga–Se"}, {"frequency_cm-1": 249, "symmetry": "A", "relative_intensity": 97, "raman_active": true, "kinetic_energy": "Mg 76%"}, {"frequency_cm-1": 272, "symmetry": "A", "relative_intensity": 81, "raman_active": true, "kinetic_energy": "Mg 76%, Se 18%"}, {"frequency_cm-1": 280, "symmetry": "A", "relative_intensity": 100, "raman_active": true, "kinetic_energy": "Mg 72%, Se 22%"}, {"frequency_cm-1": 313, "symmetry": "A", "relative_intensity": 37, "raman_active": true, "kinetic_energy": "Al 75%"}, {"frequency_cm-1": 355, "symmetry": "A", "relative_intensity": 85, "raman_active": true, "kinetic_energy": "Al 84%", "motion": "stretches Al–Se"}, {"frequency_cm-1": 360, "symmetry": "A", "relative_intensity": 85, "raman_active": true, "kinetic_energy": "Al 83%, Se 16%", "motion": "stretches Al–Se"}]}, "ground_state": {"method": "r²SCAN+rVV10", "program": "dft", "energy_above_hull_meV_per_atom": 37, "magnetic_order": "none"}, "notes_on_the_results": {"notes": ["The second strongest line, at 249 cm⁻¹, is 97% as strong as the strongest, so a small error could make them change places.", "The Born charges, as means over directions and each element's atoms, are 2.05 for Mg, 2.59 for Ga, 2.44 for Al, −1.41 for Te and −1.89 for Se. A line's dipole needn't follow from the mean Born charges, since their principal values run from −1.91 to −0.65 for Te and from −2.57 to −1.03 for Se."]}, "run_times": {"this_property": ["r²SCAN+rVV10 finite-difference Γ-point phonons with their ground state (7 atoms, 100 k-points): 2.8 min on 16 vCPUs (Intel Xeon).", "r²SCAN DFPT permittivity and Born charges with their ground state (7 atoms, 100 k-points, further k-points of its own for the field's response): 23 s on 16 vCPUs (AMD EPYC).", "Together these used 51 vCPU-minutes."]}}